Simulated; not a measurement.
{"formula": "CrAu3", "space_group": "Pm-3m", "property": "magnetic moments under pressure", "method": {"name": "r²SCAN, from cells of slightly less and more volume with the shape and atoms relaxed, at 0 K", "program": "dft", "known_error": "In our tests of r²SCAN on three strongly magnetic metals, the net moment's fall with pressure was within 12% of the measured one in two of them, but three times too small in YFe₂, and in 29 crystals whose d ln m/d ln V was 1 or more, another meta-GGA found no magnetic order in half, and typically differed by a factor of two in the rest."}, "notes": ["The values leave out spin–orbit coupling.", "The remaining notes are on the crystal's structure and ground state.", "r²SCAN puts the magnetic metals Cr, Fe and Co too low in energy beside many of their compounds, so one that has been made can seem unstable, most of all where that element is among its competing phases.", "r²SCAN can give a metal moments that are too large, or that the real one lacks, and can choose the wrong order."], "caution": "The crystal's structure or ground state is in some doubt; see the notes after the results.", "values": {"log_moment_slope_with_log_volume": 0.05, "hydrostatic_bulk_modulus_GPa": 138}, "structure": {"cell": {"a": 4.089}, "sites": [["Cr", "1a", 0, 0, 0], ["Au", "3c", 0, 0.5, 0.5]], "relaxed_in": "r²SCAN", "starting_structure": "a calculated one from the Open Quantum Materials Database"}, "ground_state": {"method": "r²SCAN", "program": "dft", "energy_above_hull_meV_per_atom": 31, "magnetic_order": "ferromagnetic"}, "notes_on_the_results": {"notes": ["With 2% less and more volume (steps of 0.02 in ln V), and the shape and atoms relaxed, in the same magnetic order, the pressure changes by +2.91 and −2.59 GPa, which is a bulk modulus of 138 GPa.", "The integral of the spin density's size, which is 1.17 μB per atom, changes by −0.09% when squeezed and by +0.11% when stretched, so d ln m/d ln V is 0.05. The net moment changes by −0.003 and +0.005 μB per formula unit.", "The remaining notes are on the crystal's structure and ground state.", "Another structure of this formula, one from Alexandria in space group I4/mmm, lies 26 meV per atom below the crystal."]}, "run_times": {"this_property": ["r²SCAN relaxation in a fixed cell, 3 runs (4 atoms, 3,456 k-points, spin-polarised, 1 step): 8 s each on 16 vCPUs (Intel Xeon), summing to 24 s."]}}